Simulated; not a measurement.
{"formula": "Sc4GeTe3", "space_group": "I4/mmm", "property": "optical response and colour of a metal", "method": {"name": "r²SCAN", "program": "dft", "known_error": "In our tests on 21 metals, its reflectance near 633 nm missed the measured one by 4 percentage points in the median, but by 19 to 28 in copper, TiN and AuAl₂, and in an earlier test by 38 in VN."}, "notes": ["The spectrum is that of independent particles, without local fields or spin–orbit coupling. The free electrons' damping isn't calculated, but taken as 0.1 eV. The transitions between bands are smeared by 0.1 eV, and their lifetimes, which would smooth peaks and dips, are left out.", "A reflectance is a flat surface's at normal incidence, and the colour is that of its mirror reflection in daylight. They and ε are means over polarisations. The film is free-standing and has that mean ε, and the sunlight is AM1.5G. The sphere is far smaller than the wavelength, and a value for a range is a mean over photon energy.", "The lowest plasmon is taken as the first energy at which ε₁ rises through zero with an ε₂ under 2, or under 5 if that zero is sharp. The strongest peak of energy loss can lie far higher. Over 8 eV ε₁ often grazes zero, so the plasmon can be many eV wide, and another zero could have counted. Its energy hasn't been tested against measurement."], "caution": "The crystal's structure or ground state is in some doubt; see the notes after the results.", "structure": {"cell": {"a": 5.779, "c": 11.743}, "sites": [["Sc", "4c", 0, 0.5, 0], ["Sc", "4e", 0, 0, 0.2252], ["Ge", "2a", 0, 0, 0], ["Te", "2b", 0, 0, 0.5], ["Te", "4d", 0, 0.5, 0.25]], "relaxed_in": "r²SCAN", "starting_structure": "a calculated one from the Alexandria database"}, "values": {"unscreened_plasma_energy_of_free_electrons_eV": 3.58, "least_unscreened_plasma_energy_over_polarisations_eV": 2.48, "polarisation_of_plasmon_and_onset": "across c", "lowest_plasmon_eV": 16.8, "interband_onset_eV": null, "reflectance_percent": {"450 nm": 36, "550 nm": 35, "633 nm": 35, "650 nm": 35}, "permittivity_at_633_nm": {"ε1": 6.4, "ε2": 9.4}, "interband_ε2": {"0.5 eV": 15, "0.75 eV": 11, "1 eV": 6.6, "1.25 eV": 7.0, "1.5 eV": 8.1, "2 eV": 9.4, "3 eV": 9.0, "5 eV": 7.7}, "colour_CIELAB": {"L*": 66, "a*": 1, "b*": -1, "C*": 1}, "sunlight_absorbed_by_an_opaque_piece_percent": 60, "daylight_through_a_10_nm_film_percent": 41, "width_of_hyperbolic_range_eV": 0.0, "absorption_of_a_small_sphere_in_water_um2_per_um3": {"400 to 700 nm": 15, "700 to 1350 nm": 10}, "mean_interband_ε2_from_800_to_2500_nm": 9.4}, "ground_state": {"method": "r²SCAN", "program": "dft", "energy_above_hull_meV_per_atom": 49, "magnetic_order": "none"}, "notes_on_the_results": {"notes": ["The free electrons' plasma energy is 3.58 eV (4.0 across c and 2.5 along c). The plasmon is given for light polarised across c, where the crystal conducts best. That polarisation's ε₁ first rises through zero at 1.10 eV, but with an ε₂ of 7.3 that is too damped to count as a plasmon. The lowest zero that is sharp, or has little loss, is the plasmon at 16.80 eV.", "Up to 8 eV, the mean ε₂ of the transitions between bands has local peaks of 10 at 2.6 eV, 11 at 3.9 eV and 8.4 at 6.8 eV. For light polarised across c, the ε₂ of the transitions between bands is already over 1 at 0.3 eV, the lowest energy that is looked at, so no onset is given. A clear window, in which it stays under 1 just above the plasmon, is looked for only where the plasmon lies under 5 eV.", "At 633 nm, depending on the polarisation, it reflects 34% across c and 38% along c, a contrast of 4 points.", "Between 0.5 and 5 eV, a small sphere of it in water absorbs with its most prominent peak at 0.99 eV, where its cross-section for each volume is 14 μm² per μm³ and ε is −2.7 + 6.9i for the polarisation that absorbs most. By 5 eV that cross-section has risen further, to 50. The sphere's plasmon needs ε₁ near −3.5 and a small ε₂.", "From 0.39 eV to 0.61 eV, ε₁ is negative for one polarisation and positive for another, and that is the widest of several such stretches. But to count as hyperbolic it has to be larger in size than ε₂ in both, and no such range is 0.05 eV wide. Within that stretch it comes nearest at 0.48 eV, where ε is −60 + 20i across c and 11 + 37i along c.", "The remaining notes are on the crystal's structure and ground state.", "Another structure of this formula, one from Alexandria in space group Cmmm, lies 34 meV per atom below the crystal."]}, "run_times": {"this_property": ["r²SCAN single point with independent-particle optics (8 atoms, 392 k-points, 75 empty bands): 32 min on 4 vCPUs (AMD EPYC)."]}}